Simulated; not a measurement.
{"material": "amorphous Ti₅₁Al₃₁Zr₁₈ oxide", "nominal_atomic_percent": {"Al": 10.9, "O": 64.85, "Ti": 17.93, "Zr": 6.33}, "how_its_cells_were_made": "The learned potential PET-MAD-S 1.6 cooled 6 melts of about 99 atoms (starting temperature 3000 to 3500 K) at 66 to 77 K/ps, with its pressure corrected to DFT's, to 45% of their starting temperature, and then to 300 K in a few ps. VASP, in r²SCAN+rVV10 without spin, then relaxed each glass's atoms and volume at 0 K. Springs kept the hot anions from pairing. So fast a quench leaves more disorder than a real glass has, and the composition may really crystallise or unmix.", "cells": 6, "density": {"method": "The volume that VASP's r²SCAN+rVV10 gave after the learned potential's quench.", "known_error": "It was 4% from the measured density (root mean square) in 45 oxide glasses and dense films.", "g_per_cm3": 4.12}, "thermal_conductivity": {"method": "Calculated by the harmonic theory of Allen and Feldman, in r²SCAN+rVV10 without spin, by our plane-wave PAW DFT code. That relaxed each cell's atoms again at its volume, to 0.003 eV/Å, and found its force constants by perturbation theory, at 500 eV and Γ. They were interpolated to 4×4×4 wavevectors, with the long-ranged forces of the Born charges. A mode's diffusivity sums its couplings to the others by the heat flux, and we gave that sum's delta function a Gaussian's standard deviation of 1.3 meV, which is four spacings of the lower half of the modes. The modes have Bose–Einstein statistics, and the structure is frozen at every temperature. Anharmonicity, the long free paths of sound waves, any electrons' heat and a film's interfaces are left out.", "known_error": "It usually reads low, and it failed its check on films. For about 55 bulk oxide glasses at room temperature, it gave a median 0.8 of the measured value, and 0.65 to 1.1 for eight in ten. About a quarter of those were measured as diffusivities, which we multiplied by our own heat capacities. For 19 oxide and nitride films the median was 0.8 too, but that range was 0.5 to 1.6, and it predicted the changes between one laboratory's films no better than assuming none. In–Zn and In–Ga–Zn oxides read 0.45 to 0.75, and no oxide of Hf or Zr could be checked. Other temperatures are nearly unchecked, and the cold values can be much lower still, as Si₃N₄'s was at 100 K.", "numerical_tests": "In tests on three to fourteen oxide cells each, other k-points, a higher cutoff or HSE06 moved the value at 300 K by under 2%. Twice the atoms moved Al₂O₃'s by 2%, and SiO₂'s by −1 ± 8%. VASP's force constants, with our own sum, agreed within 3% in two cells.", "cautions": ["Some of these results are doubtful; see the notes after them."], "at_300_k_w_per_m_k": 1.21, "its_standard_error_over_the_cells": 0.03, "by_cell_at_300_k_w_per_m_k": {"1": 1.17, "2": 1.33, "3": 1.26, "4": 1.18, "5": 1.16, "6": 1.18}, "thermal_diffusivity_at_300_k_mm2_per_s": 0.462, "by_temperature_w_per_m_k": {"100 K": 0.509, "150 K": 0.772, "200 K": 0.967, "250 K": 1.11, "300 K": 1.21, "400 K": 1.34, "500 K": 1.42, "600 K": 1.46}, "notes_on_the_results": {"cautions": ["In cell 2, some interpolated modes away from Γ are imaginary, and are left out."]}}, "minimum_thermal_conductivity": {"method": "Cahill and Pohl's formula, for comparison, with the speeds of sound from Voigt's averages of VASP's r²SCAN+rVV10 elastic constants. For those a learned potential proposed how the ions follow a strain.", "known_error": "For about 75 oxides and nitrides, the value at 300 K was a median 1.0 times the measured one, and 0.7 to 1.6 for eight in ten. Such cells' Young's moduli average about a fifth under the measured ones, so the speeds are probably a tenth low.", "longitudinal_and_transverse_speeds_km_per_s": [6.81, 3.55], "at_300_k_w_per_m_k": 1.3, "at_high_temperature_w_per_m_k": 1.5}, "thermodynamics": {"method": "Our harmonic sums over the same r²SCAN+rVV10 modes of our DFT code, at constant volume.", "known_error": "They weren't checked against measurements. They leave out anharmonicity, expansion, the glass transition and the configurational entropy.", "heat_capacity_j_per_g_k": {"100 K": 0.212, "150 K": 0.356, "200 K": 0.475, "250 K": 0.567, "300 K": 0.636, "400 K": 0.727, "500 K": 0.78, "600 K": 0.812}, "vibrational_entropy_at_300_k_j_per_k_and_mole_of_atoms": 16.0, "zero_point_energy_mev_per_atom": 78.5}, "vibrations": {"method": "Our sums over the same harmonic r²SCAN+rVV10 modes and Allen–Feldman diffusivities of our DFT code, with the cells pooled. A participation ratio is 1 where all atoms share a mode's energy equally.", "known_error": "They weren't checked against measurements. In four cells of various glasses, VASP's wavenumbers agreed within about 5 cm⁻¹ (root mean square). So small a cell describes the lowest band poorly, and overstates a localised mode's participation ratio.", "columns": ["per cent of the modes", "their mean diffusivity in mm²/s", "per cent of the conductivity at 300 K", "their mean participation ratio at Γ", "per cent of the infrared intensity at Γ, by the Born charges of every cell"], "by_wavenumber_per_cm": {"0 to 100": [3.8, 0.974, 11.1, 0.27, 0.6], "100 to 200": [14.1, 0.57, 23.4, 0.39, 4.6], "200 to 300": [17.1, 0.49, 22.7, 0.47, 11.9], "300 to 400": [16.0, 0.439, 17.2, 0.48, 18.7], "400 to 500": [14.1, 0.36, 10.7, 0.43, 19.2], "500 to 600": [12.3, 0.32, 7.0, 0.39, 20.1], "600 to 700": [8.9, 0.291, 3.8, 0.32, 12.4], "700 to 800": [7.0, 0.311, 2.5, 0.28, 6.6], "800 to 900": [5.2, 0.282, 1.3, 0.2, 3.8], "900 to 1000": [1.4, 0.217, 0.2, 0.06, 1.9], "1000 to 1100": [0.1, 0.039, 0.0, 0.02, 0.2]}}, "dielectric_response": {"method": "Perturbation theory in r²SCAN+rVV10 by our DFT code, on a shifted 2×2×2 mesh, with the ions' part from the harmonic modes at Γ. One soft mode can dominate that part in a cell, so these are medians over every cell.", "known_error": "These weren't themselves checked against measurements. In 356 oxide cells both constants were a median 2% above those of a method in VASP, whose static constant erred by about 25% against measured oxides. That one was 1.6 to 1.8 times too high for five of nine films with much La or Zr, and only 0.4 to 0.6 of the four highest measured constants, those of Nb₂O₅, SrTa₂O₆, LaLuO₃ and a bismuth borate.", "electronic_dielectric_constant": 4.68, "static_dielectric_constant": 21.7, "mean_born_charges_e": {"Al": 3.22, "O": -2.41, "Ti": 4.87, "Zr": 5.32}}, "run_times": ["r²SCAN+rVV10 relaxation, perturbation theory with a field and Allen–Feldman sums in our DFT code, 6 runs (97 to 102 atoms): 336 to 626 s each on 16 vCPUs (AMD EPYC)."]}